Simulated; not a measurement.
{"formula": "Y2MgF8", "space_group": "C2/m", "property": "band gap under pressure", "method": {"name": "r²SCAN, from cells of slightly less and more volume with the shape and atoms relaxed, at 0 K", "program": "dft", "known_error": "In our tests of r²SCAN on nine mostly stiff crystals without moments, the gap's dE/d ln V was on average 1.0 eV from the measured one and its dE/dP 7 meV per GPa, though a soft crystal's error per GPa can be many times that."}, "notes": ["The remaining notes are on the crystal's structure and ground state.", "The gap of a halide in r²SCAN is typically 25 to 35% too narrow, by our tests."], "caution": "The crystal's structure or ground state is in some doubt; see the notes after the results.", "values": {"gap_slope_with_pressure_meV_per_GPa": 36.1, "gap_slope_with_log_volume_eV": -3.41, "least_direct_gap_slope_with_log_volume_eV": -3.44, "hydrostatic_bulk_modulus_GPa": 94.4}, "structure": {"cell": {"a": 9.401, "b": 7.015, "c": 4.549, "beta": 108.85}, "sites": [["Y", "4i", 0.3238, 0, 0.6205], ["Mg", "2a", 0, 0, 0], ["F", "4i", 0.1328, 0, 0.7631], ["F", "4i", 0.4191, 0, 0.2003], ["F", "8j", 0.1432, 0.1909, 0.2663]], "relaxed_in": "r²SCAN", "starting_structure": "a calculated one from the Alexandria database"}, "ground_state": {"method": "r²SCAN", "program": "dft", "energy_above_hull_meV_per_atom": 41, "band_gap_eV": 8.19, "magnetic_order": "none"}, "notes_on_the_results": {"notes": ["With 2% less and more volume (steps of 0.02 in ln V), and the shape and atoms relaxed, the pressure changes by +1.98 and −1.79 GPa, which is a bulk modulus of 94.4 GPa. Each 1% of volume changes a by 0.21%, b by 0.28% and c by 0.50%, and the angles too.", "The r²SCAN gap changes by +65 meV when squeezed and by −71 meV when stretched, so dE/d ln V is −3.41 eV and dE/dP is 36.1 meV per GPa.", "The least direct gap changes by +66 meV when squeezed and by −71 meV when stretched, so its dE/d ln V is −3.44 eV and its dE/dP is 36.5 meV per GPa.", "The remaining notes are on the crystal's structure and ground state.", "Learned potentials relaxed some other structures of this formula and put them higher, and DFT didn't calculate them, so one may still be lower."]}, "run_times": {"this_property": ["r²SCAN relaxation in a fixed cell, 9 runs (11 atoms, 256 k-points): from 9 s (2 steps) to 18 s (5 steps) on 16 vCPUs (AMD EPYC), summing to 1.8 min.", "r²SCAN single point with band energies, 3 runs (11 atoms, 75 k-points, bands at 81 k-points): 10 to 12 s each on 4 vCPUs (AMD EPYC), summing to 33 s.", "Together these used 30 vCPU-minutes."]}}